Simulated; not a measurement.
{"formula": "Na2PbBr4", "space_group": "Cmmm", "property": "effective masses", "method": {"name": "r²SCAN+rVV10 without spin–orbit coupling or phonons, as the bare bands' conductivity masses, averaged over each edge's carriers at 300 K", "program": "The DFT code and BoltzTraP2 26.3.1", "known_error": "Without spin–orbit coupling, masses in compounds of Tl, Pb, Bi, Po or At can be far off, and in our tests on two lead chalcogenides were about four times the measured ones or more."}, "notes": ["A carrier's mass is the harmonic mean over directions.", "The distance to the next band is the least at one k-point, among the states within 0.1 eV of the edge.", "Spin–orbit coupling on its heavy atoms can change the masses markedly.", "Coordinates of k are in the reciprocal axes of the conventional cell.", "The remaining notes are on the crystal's structure and ground state.", "Without spin–orbit coupling, the gap in r²SCAN+rVV10 of a halide of Tl or Pb is typically about 10% too narrow.", "With spin–orbit coupling a gap in r²SCAN+rVV10 is usually too narrow, so it needn't be nearer the real one than the gap without."], "caution": "Some of these results are doubtful; see the notes after them.", "structure": {"cell": {"a": 8.279, "b": 11.97, "c": 4.28}, "sites": [["Na", "4e", 0.25, 0.25, 0], ["Pb", "2c", 0.5, 0, 0.5], ["Br", "4g", 0.2423, 0, 0], ["Br", "4j", 0, 0.2482, 0.5]], "relaxed_in": "r²SCAN+rVV10", "starting_structure": "a calculated one, made by putting other elements into a structure from the Materials Project or the Crystallography Open Database and relaxing it with the learned potential PET-OMat"}, "values": {"electron_mass_mₑ": 0.6, "electron_masses_by_direction_mₑ": {"along c": 0.32, "along b": 1.0, "along a": 1.1}, "electron_density_of_states_mass_mₑ": 1.3, "effective_density_of_conduction_states_at_300_K_per_cm3": 3.6e+19, "conduction_bottom_at": "zone-boundary point k = (0.5, 0.5, 0)", "distance_to_the_next_conduction_band_eV": 0.53, "hole_mass_mₑ": 1.7, "hole_masses_by_direction_mₑ": {"along b": 1.3, "along a": 1.7, "along c": 2.4}, "hole_density_of_states_mass_mₑ": 2.8, "effective_density_of_valence_states_at_300_K_per_cm3": 1.2e+20, "valence_top_at": "zone-boundary point k = (0, 0, 0.5)", "distance_to_the_next_valence_band_eV": 0.87}, "ground_state": {"method": "r²SCAN+rVV10", "program": "dft", "energy_above_hull_meV_per_atom": 25, "magnetic_order": "none"}, "notes_on_the_results": {"notes": ["With spin–orbit coupling the conduction bottom is at Γ, so the electrons' masses may differ from these."]}, "run_times": {"this_property": ["r²SCAN+rVV10 single point with band energies, 2 runs (7 atoms, 54 k-points): 12 s (bands at 54 k-points) and 12 s (bands at 96 k-points) on 4 vCPUs (AMD EPYC).", "r²SCAN+rVV10 single point with band energies, 4 runs (7 atoms, 54 k-points): from 6 s (bands at 251 k-points) to 8 s (bands at 279 k-points) on 16 vCPUs (AMD EPYC), summing to 28 s.", "BoltzTraP2, band interpolation and Boltzmann transport (7 atoms, 2 bands, 640 irreducible k-points): 19 s on 4 vCPUs (Intel Xeon).", "Together these used 10 vCPU-minutes."]}}